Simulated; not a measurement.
{"formula": "Al2SiO5", "space_group": "P-1", "property": "point defect", "of": {"defect": "Al vacancy", "site": ["Al", "2i", 0.042, 0.3246, 0.296]}, "method": {"name": "HSE06 supercell at one k-point, with the atoms relaxed from where r²SCAN left them after a search in PBEsol, and corrected for its size, with r²SCAN's changes of energy in a larger supercell of 224 atoms", "program": "VASP 6.6.1, with our DFT code for the band gap and the permittivities, and pydefect 0.10.1 for the correction", "known_error": "This sort of defect wasn't checked systematically, but donors' levels deeper than 0.1 eV were 0.3 eV from measured ones on average, and anion vacancies' 0.5 eV; it binds localised holes less deeply than our study in r²SCAN, by up to 2 eV in the widest gaps; those tests had no larger supercell and no relaxation in the hybrid."}, "notes": ["At a charge of −1 or above, the vacancy's holes can bond the anions around it in many ways. So further starting structures brought those anions together, or moved one towards the empty site. The most promising new structures, if any, were also relaxed in r²SCAN, and count where it finds them clearly lower. A still lower one isn't ruled out.", "Each charge's spin was chosen at a k-point that splits degenerate levels, and in PBEsol unless another came close there, so a higher one may be the true one. Only the nearest neighbours are listed, so longer bonds may be left out. An element's sites are numbered in the order in which the structure lists them.", "The remaining notes are on the crystal's structure and ground state.", "The gap in r²SCAN is typically 20 to 30% too narrow, by our tests."], "caution": "Some of these results are doubtful; see the notes after them.", "values": {"host_band_gap_eV": 7.72, "stable_charges": null, "transition_levels": [{"charges": "+2/+1", "above_valence_band_eV": null, "below_conduction_band_eV": null}, {"charges": "+1/-1", "above_valence_band_eV": null, "below_conduction_band_eV": null}, {"charges": "-1/-2", "above_valence_band_eV": 2.01, "below_conduction_band_eV": 5.71}, {"charges": "-2/-3", "above_valence_band_eV": 2.78, "below_conduction_band_eV": 4.94}], "capture_of_a_carrier": {"charge_before": -2, "captures": "electron", "zero_phonon_line_eV": 4.94, "relaxation_energy_eV": 1.53, "mean_phonon_energy_meV": 77, "huang_rhys_factor": 19.8, "classical_barrier_to_nonradiative_capture_eV": 1.9, "emission_peak_if_radiative_eV": 3.41, "emission_width_at_300_K_eV": 0.85}}, "structure": {"cell": {"a": 5.572, "b": 7.126, "c": 7.851, "alpha": 74, "beta": 89.98, "gamma": 78.88}, "sites": [["Al", "2i", 0.042, 0.3246, 0.296], ["Al", "2i", 0.1405, 0.9004, 0.3864], ["Al", "2i", 0.3357, 0.1115, 0.083], ["Al", "2i", 0.4504, 0.7028, 0.6988], ["Si", "2i", 0.2065, 0.7037, 0.065], ["Si", "2i", 0.3106, 0.2912, 0.6684], ["O", "2i", 0.0344, 0.2911, 0.0533], ["O", "2i", 0.0711, 0.2823, 0.5547], ["O", "2i", 0.1392, 0.8785, 0.6307], ["O", "2i", 0.1669, 0.8914, 0.1524], ["O", "2i", 0.2558, 0.4983, 0.2309], ["O", "2i", 0.2555, 0.501, 0.7249], ["O", "2i", 0.3192, 0.1223, 0.3151], ["O", "2i", 0.3711, 0.1094, 0.8532], ["O", "2i", 0.4352, 0.7167, 0.9354], ["O", "2i", 0.4549, 0.7249, 0.4546]], "relaxed_in": "r²SCAN", "starting_structure": "a measured one from the Crystallography Open Database"}, "ground_state": {"method": "r²SCAN", "program": "our DFT code", "energy_above_hull_meV_per_atom": 0, "magnetic_order": "none"}, "notes_on_the_results": {"notes": ["Charges from +3 to −3 were calculated, in a supercell of 96 atoms whose images lie 9.6 Å apart. There, at one mean-value k-point, away from Γ, VASP relaxed 206 defect structures with PBEsol, and then, with r²SCAN, the best at each charge that the defect held. A relaxation stops, often at its first step in the second functional, once it is predicted to gain under 4 meV more in the first or 8 meV in the second, and that gain is counted. One that runs out of steps may have up to 50 meV left. The size correction (after Kumagai and Oba) uses a static permittivity of 7.7 to 8.3 by axis. Each of three sites of Al had its own search through the charges. The numbers here are for the site Al1, on which the defect costs least in r²SCAN, to within 0.1 eV, in mid-gap. Of the four sites that Al has, only three were calculated.", "VASP then relaxed the perfect cell and eight of the defect's structures in HSE06, on the same lattice. The perfect cell's atoms moved by up to 0.01 Å, which gained 0.01 eV, and the defect's structures were given the same moves beforehand. The valence-band top is the perfect cell's highest level, moved by r²SCAN's step from its k-point to the true top. The gap of 7.72 eV is HSE06's by our DFT code on r²SCAN's structure, plus the 0.02 eV by which relaxing widened it at the cell's k-point.", "With r²SCAN, VASP also relaxed the states that are stable or nearly so in a larger supercell, of 224 atoms whose images lie 13.2 Å apart, and corrected them likewise. That changed their energies by −0.03 eV at −2 and −0.01 eV at −3. HSE06 wasn't run in that cell, and its energies at those charges are given the same changes.", "As the Fermi level rises through the gap, the defect's charge seems to go from +2 to +1, then −1, then −2, then −3. (+2/+1) isn't settled, and came out 0.75 eV above the valence-band top and 6.96 eV below the conduction-band bottom. (+1/−1) isn't settled: at a charge of 0, a further hole may well be held like the one before it, but this method can't show by how much. Whatever that state's energy, the charges +1 and −1 cross 0.95 eV above the valence-band top and 6.77 eV below the conduction-band bottom, so the acceptor level is at least that deep. The charge of +1 may not be stable at all, since the state at a charge of 0 may lie lower. (−1/−2) lies 2.01 eV above the valence-band top and 5.71 eV below the conduction-band bottom. (−2/−3) lies 2.78 eV above the valence-band top and 4.94 eV below the conduction-band bottom.", "Counting from the valence-band top, the study from r²SCAN's energies, in HSE06's gap of 7.70 eV on r²SCAN's structure, has (0/−1) not settled; (−1/−2) not settled; (−2/−3) at 3.75 eV. That study's energy at a charge of −2 isn't plain r²SCAN's, whose self-interaction tends to spread a carrier. The trapped hole's energy is taken from its orbital, as calculated in the same structure without that carrier. Not all of that study's levels are settled.", "At a charge of −3, its 6 nearest O (at first 1.85 to 1.99 Å away) move about 0.2 Å outwards. At a charge of −2, with one unpaired electron and 78% of the atoms' spin on one O, its 6 nearest O (at first 1.85 to 1.99 Å away) move about 0.15 Å outwards. At a charge of −1, with two unpaired electrons and 79% of the atoms' spin on two O, its 6 nearest O (at first 1.85 to 1.99 Å away) move about 0.15 Å outwards. At a charge of +1, with four unpaired electrons and 79% of the atoms' spin on four O, its 6 nearest O (at first 1.85 to 1.99 Å away) move about 0.1 Å outwards. At a charge of +2, with one unpaired electron and 78% of the atoms' spin on one O, one O atom nearby moves 1.7 Å, into the empty site, and then has 2 O at 1.44 to 1.46 Å.", "At a charge of +3 and 0 the run of a structure that isn't among the stable ones in r²SCAN didn't finish soundly, and is left out.", "The defect's own relaxation in HSE06 gained 0.36 eV at +2, 0.25 eV at +1, 0.23 eV at −1, 0.18 eV at −2 and 0.02 eV at −3. With self-interaction taken out, the study in r²SCAN traps a hole 3.75 eV from the valence-band top, at a charge of −2. Methods can differ by half an eV or more on such a carrier, even on one structure.", "At a charge of −2 the defect can capture an electron from the conduction-band bottom, which frees 4.94 eV. The atoms then move, by 1.6 amu^½ Å in mass-weighted distance, and give 1.53 eV to phonons, so the emission peaks at 3.41 eV. Of that relaxation, 0.43 eV is the correction for the cell's size, mostly for the ions' polarisation beyond it. The motion and its forces are only those within the cell. By the forces that set off that motion, the phonons' mean energy is 77 meV, and so the Huang–Rhys factor is 20. That makes the band 0.81 eV wide at half its height in the cold, and 0.85 eV at 300 K. The two states' parabolas cross 1.9 eV up, which is the classical barrier to capture without light. Any error in HSE06's gap passes into these energies. Stiff modes rule the phonons' mean energy, so the Huang–Rhys factor is a lower bound. In our one test, HSE06 put the emission of C in GaN 0.6 eV too low.", "The levels on the other sites are only for information, and are from r²SCAN's energies in the first supercell, counted from HSE06's valence-band top. On Al4 it costs 0.17 eV more in mid-gap, and has (+1/−2) unsettled at 1.25 eV; (−2/−3) at 3.33 eV. On Al3 it costs 0.29 eV more in mid-gap, and has (+2/+1) at 0.49 eV; (+1/0) at 0.94 eV; (0/−1) at 1.48 eV; (−1/−2) at 2.19 eV; (−2/−3) at 3.02 eV, though not all of that is settled. Another site is within 0.1 eV of the cheapest somewhere in the gap, and its deepest level may differ from the reported site's by over 0.25 eV, so the real crystal may have both sites' levels. So a lower state on another site may have been missed.", "HSE06 often makes so wide a gap too narrow, by a few tenths of an eV or, in the widest, by over 2 eV, so levels may lie further from one edge or both than is given, and one just inside the true gap may be missed."]}, "run_times": {"this_property": ["Our DFT code, r²SCAN single point (32 atoms, 36 k-points): 6 s on 16 vCPUs (AMD EPYC).", "Our DFT code, HSE06 single point with band energies (32 atoms, 24 k-points, bands at 5 k-points): 2.2 min on 16 vCPUs (AMD EPYC).", "Our DFT code, r²SCAN single point with band energies (32 atoms, 72 k-points, bands at 4 k-points): 13 s on 16 vCPUs (AMD EPYC).", "Our DFT code, r²SCAN DFPT Γ-point phonons, permittivity and Born charges with their ground state (32 atoms, 36 k-points, further k-points of its own for the field's response): 88 s on 16 vCPUs (AMD EPYC).", "pydefect, finite-size charge corrections, 251 runs: 2 to 4 s each on 4 vCPUs, summing to 9.5 min.", "Its runs, timed or not, include those on the perfect crystal, and the semilocal search for the defect's structures."]}}